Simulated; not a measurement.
{"formula": "CdGeP2", "space_group": "I-42d", "property": "the electronic and static permittivities, Born charges and optical vibrations at Γ", "method": {"name": "the dielectric response, starting from the crystal as relaxed in LDA", "program": "our DFT code", "run_in": "LDA", "as_run": ["Our DFT code calculated the response to a field and the vibrations at Γ by perturbation theory in LDA, for the relaxed crystal. The k-mesh may be coarse for the vibrations. It wasn't refined further, since a small error in their forces would change the static permittivity by under 4%."], "by_quantity": ["birefringence: LDA, of the electrons alone, at long wavelengths; in size", "refractive index: LDA, of the electrons alone, at long wavelengths"], "in_general": "Perturbation theory gives the electronic permittivity and, except in most magnets, the Born charges. Where it can't take the ground state's functional, another stands in. Harmonic vibrations give the ions' part. Against measurements, r²SCAN's electronic permittivity was typically 5% off (HSE06's 2%), at worst 31% high or 66% low, and the top frequency 3%. Across 120 crystals, r²SCAN's static permittivity was typically 4% off below 20, and 21% above. Our DFT code gives the electrons' response and force constants. A repeat uses VASP. Our own scripts take slopes where runs give only forces or Berry phases, impose symmetry and sum rules, find the modes, and apply Gonze and Lee's formulas.", "caveats": ["In our tests r²SCAN's ε∞ was 7% above measurement in GaAs, but 29% in Cu₂O, whose band edge has d states."]}, "notes": ["Our DFT code calculated the response to a field and the vibrations at Γ by perturbation theory in LDA, for the relaxed crystal. The k-mesh may be coarse for the vibrations. It wasn't refined further, since a small error in their forces would change the static permittivity by under 4%."], "caution": "Some of these results are doubtful; see the notes after them.", "values": {"electronic_permittivity": 12.99, "static_permittivity": 15.0, "refractive_index": 3.604, "birefringence": 0.047, "lowest_optical_vibration_at_Γ_in_cm⁻¹": 62, "highest_vibration_at_Γ_without_the_longitudinal_shift_in_cm⁻¹": 385, "highest_vibration_at_Γ_with_the_longitudinal_shift_in_cm⁻¹": 393}, "structure": {"cell": {"a": 5.653, "c": 10.774}, "sites": [["Cd", "4a", 0, 0, 0], ["Ge", "4b", 0, 0, 0.5], ["P", "8d", 0.2784, 0.25, 0.125]], "relaxed_in": "LDA", "starting_structure": "a measured one from the Crystallography Open Database"}, "notes_on_the_results": {"notes": ["Electronic permittivity ε∞, with the ions held: 12.88 in the plane of a and b and 13.22 along c, with a mean of 12.99. Well below the gap and above the vibrations, the mean gives a refractive index of 3.604, and the birefringence is 0.047, with the higher index for a field along c. In LDA, whose gaps are usually too narrow, the least direct gap is only 0.86 eV, so the index and the figures that follow from it may be too large. In our tests r²SCAN's ε∞ was 7% above measurement in GaAs, but 29% in Cu₂O, whose band edge has d states.", "Born charges in e, as means over directions: Cd +1.80 (principal values +1.57, +1.91 and +1.91), Ge +2.22, P −2.01 (principal values −2.25, −1.94 and −1.84).", "Static permittivity, with the ions free and the cell held: 14.9 in the plane of a and b and 15.2 along c, with a mean of 15.0. Of the 1.99 that the ions add to the mean, 0.56 comes from the vibration at 349 cm⁻¹ (kinetic energy 70% P and 27% Ge), 0.48 from that at 296 cm⁻¹ (82% P and 11% Cd) and 0.31 from that at 373 cm⁻¹ (76% P and 24% Ge). The lowest vibration that adds 0.1 or more is at 180 cm⁻¹ (57% Ge and 33% Cd), and adds 0.11. The polar vibrations' mean frequency, weighted by what each adds and taken over inverse squares, is 309 cm⁻¹. That leaves out those under 180 cm⁻¹, which together add only 0.09.", "Optical vibrations at Γ, without the longitudinal shift, in cm⁻¹: 62* (×2), 86, 89*, 118* (×2), 180* (×2), 219, 296* (×2), 296*, 304, 316, 347, 349* (×2), 367, 373* (×2), 385*. Those marked * are infrared-active. The lowest one's kinetic energy is 77% Cd and 16% P, and the highest one's 80% P and 20% Ge. With the field that a long polar wave brings, the highest frequency in any direction is 393 cm⁻¹."], "on_the_method": {"caveats": ["In LDA, whose gaps are usually too narrow, the least direct gap is only 0.86 eV, so the index and the figures that follow from it may be too large."]}}, "run_times": {"this_calculation": ["Our DFT code, LDA DFPT Γ-point phonons, permittivity and Born charges with their ground state (8 atoms, 147 k-points, 256-point k-mesh for the field's response in a reduced basis): 67 s on 16 vCPUs (AMD EPYC).", "Our DFT code, LDA DFPT permittivity and Born charges with their ground state (8 atoms, 600 k-points, 3,960-point k-mesh for the field's response in a reduced basis): 10 min on 32 vCPUs (AMD EPYC).", "Together these used 5.7 vCPU-hours."]}}